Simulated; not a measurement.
{"material": "AgMg(110) on PtSi(111) (MnP structure)", "family": "metal films on ceramics with which they would react", "design": {"metal": "AgMg(110)", "substrate": "PtSi(111)"}, "interface": "AgMg(110) on PtSi(111) (MnP structure)", "metal_structure": "caesium chloride", "model": "A clean film on a clean face, at 0 K. It is strained to a common cell with at least six of its atoms to a layer, and never to a smaller one or a multiple of that, even where the two lattices match, so it usually meets the face at many different sites. The work of adhesion is the work to part them, or twice the metal's surface energy if that is less. The contact angle follows from it by the Young–Dupré equation.", "method": "r²SCAN+rVV10 with PAW at 450 eV, in the DFT code. The learned potential PET-MAD searched for the face's reconstruction and the film's placing, and DFT relaxed the lowest that it found, with the ceramic's lower half held and the film's outer layers rigid. There is no dipole correction. Each material's crystal and surface energy, and an insulator's band edges, were calculated once beforehand, and aren't among this design's timed runs.", "check_against_measurements": {"summary": "This method failed its check. On 45 pairs that would react, changes in the work of adhesion were 1.3 J/m² from those of liquid drops, mostly read at second hand, where 0.45 was allowed and predicting none gives 0.94. Under half of the large changes had the right sign. The drops' works were divided by 0.78, for temperature. A real drop lies on the products of its reaction, while this film lies on the unreacted crystal. The angle was not scored, and the height and any barrier are unchecked.", "properties": {}}, "warnings": ["The film is perfectly ordered, and none of its elements is let gather at a face. Its contact angle is only formal."], "work_of_adhesion_J_per_m2": 2.18, "work_to_part_J_per_m2": 2.36, "work_to_part_before_sides_relax_J_per_m2": 2.66, "work_to_part_by_PET_MAD_J_per_m2": 1.93, "given_back_as_sides_relax_J_per_m2": {"film": 0.16, "ceramic": 0.13}, "contact_angle_degrees": 0, "metal_surface_energy_J_per_m2": 1.09, "ceramic_surface_energy_mean_of_both_faces_J_per_m2": 1.62, "first_layer_above_highest_ceramic_atom_angstrom": 1.77, "first_layer_to_nearest_ceramic_atom": {"Ag–Pt": {"least_angstrom": 2.76, "mean_angstrom": 2.88, "film_atoms": 6, "film_atoms_near_the_least": 6, "near_means_within_angstrom": 0.35}, "Ag–Si": {"least_angstrom": 2.52, "mean_angstrom": 2.83, "film_atoms": 6, "film_atoms_near_the_least": 3, "near_means_within_angstrom": 0.35}, "Mg–Pt": {"least_angstrom": 2.59, "mean_angstrom": 2.72, "film_atoms": 6, "film_atoms_near_the_least": 6, "near_means_within_angstrom": 0.35}, "Mg–Si": {"least_angstrom": 2.73, "mean_angstrom": 2.89, "film_atoms": 6, "film_atoms_near_the_least": 5, "near_means_within_angstrom": 0.35}}, "in_the_top_angstrom_of_a_cell_of_the_bare_face": "3 Pt and 3 Si", "area_angstrom2": 88.7, "film_principal_strains": [0.0192, -0.0509], "angle_as_laid_between_film_shortest_in_plane_bond_and_face_shortest_repeat_degrees": 51.6, "k_mesh": [4, 2, 1], "crystals": ["PtSi is indexed in Pnma, with a = 5.602 Å, b = 3.598 Å, c = 5.934 Å, as DFT relaxed it. It started from the Crystallography Open Database's entry 2106969, which PET-MAD relaxed first.", "AgMg is indexed in Pm-3m, with a = 3.288 Å, as DFT relaxed it. It started from the Crystallography Open Database's entry 1509456, which PET-MAD relaxed first."], "structure_relaxed_by_PET_MAD": {"cell_angstrom": [[6.658, 0.0, 0.0], [2.769, 13.324, 0.0], [0.0, 0.0, 29.575]], "elements": ["Pt", "Pt", "Si", "Si", "Pt", "Pt", "Si", "Si", "Si", "Si", "Pt", "Pt", "Si", "Si", "Pt", "Pt", "Pt", "Pt", "Si", "Si", "Pt", "Pt", "Si", "Si", "Si", "Si", "Pt", "Pt", "Si", "Si", "Pt", "Pt", "Pt", "Pt", "Si", "Si", "Pt", "Pt", "Si", "Si", "Si", "Si", "Pt", "Pt", "Si", "Si", "Pt", "Pt", "Pt", "Pt", "Si", "Si", "Pt", "Pt", "Si", "Si", "Si", "Si", "Pt", "Pt", "Si", "Si", "Pt", "Pt", "Mg", "Mg", "Mg", "Mg", "Mg", "Mg", "Ag", "Ag", "Ag", "Ag", "Ag", "Ag", "Mg", "Mg", "Mg", "Mg", "Mg", "Mg", "Ag", "Ag", "Ag", "Ag", "Ag", "Ag", "Mg", "Mg", "Mg", "Mg", "Mg", "Mg", "Ag", "Ag", "Ag", "Ag", "Ag", "Ag", "Mg", "Mg", "Mg", "Mg", "Mg", "Mg", "Ag", "Ag", "Ag", "Ag", "Ag", "Ag"], "positions_angstrom": [[6.367, 6.49, 5.5], [4.423, 13.152, 5.5], [4.056, 5.944, 5.728], [8.77, 12.606, 5.728], [4.206, 0.935, 6.179], [2.261, 7.597, 6.179], [5.86, 2.681, 6.113], [3.916, 9.343, 6.113], [1.598, 2.088, 5.836], [6.312, 8.749, 5.836], [3.238, 3.707, 6.345], [7.952, 10.369, 6.345], [1.461, 5.281, 6.524], [6.174, 11.943, 6.524], [5.624, 4.694, 7.447], [3.679, 11.356, 7.447], [6.607, 0.835, 7.76], [4.662, 7.497, 7.76], [4.127, 0.504, 8.471], [2.183, 7.166, 8.471], [2.303, 2.1, 8.751], [7.017, 8.762, 8.751], [3.786, 3.994, 8.802], [8.5, 10.656, 8.802], [6.461, 2.941, 8.902], [4.517, 9.603, 8.902], [1.311, 4.856, 9.015], [6.024, 11.518, 9.015], [6.176, 6.468, 9.291], [4.232, 13.13, 9.291], [3.64, 6.087, 10.049], [8.354, 12.748, 10.049], [4.662, 2.153, 10.403], [2.726, 8.82, 10.397], [2.165, 1.766, 11.168], [6.886, 8.45, 11.162], [7.026, 3.408, 11.401], [5.094, 10.081, 11.405], [1.877, 5.321, 11.55], [6.586, 12.011, 11.581], [4.538, 4.267, 11.59], [2.574, 10.935, 11.571], [6.028, 6.146, 11.714], [4.086, 12.798, 11.687], [6.146, 1.091, 12.027], [4.228, 7.788, 12.023], [3.631, 0.769, 12.803], [1.745, 7.432, 12.757], [2.755, 3.559, 13.008], [7.47, 10.239, 13.028], [6.865, 3.036, 13.837], [4.94, 9.741, 13.862], [5.153, 4.703, 14.15], [3.217, 11.358, 14.093], [4.907, 12.923, 14.582], [6.698, 6.5, 14.295], [2.625, 5.604, 14.299], [7.287, 12.248, 14.415], [6.004, 0.781, 14.44], [4.101, 7.463, 14.452], [4.276, 2.471, 14.817], [2.318, 9.134, 14.851], [1.913, 1.899, 15.081], [6.587, 8.707, 15.189], [6.618, 2.117, 16.928], [3.078, 2.528, 17.294], [2.984, 6.426, 16.968], [2.877, 11.295, 16.781], [6.395, 6.814, 17.088], [6.209, 10.948, 16.724], [1.883, 0.033, 17.222], [4.87, 0.007, 17.059], [5.001, 4.395, 17.074], [4.443, 8.812, 17.119], [1.032, 4.579, 15.995], [8.238, 8.913, 17.375], [0.032, -0.019, 19.394], [3.434, 0.034, 19.49], [3.2, 4.462, 19.475], [3.094, 8.94, 19.543], [6.674, 4.474, 19.278], [6.302, 8.908, 19.433], [1.591, 2.179, 19.54], [5.031, 2.271, 19.31], [4.758, 6.634, 19.331], [4.616, 11.155, 19.129], [1.478, 6.758, 19.418], [7.879, 11.122, 19.252], [6.636, 2.229, 21.75], [3.306, 2.229, 21.75], [3.12, 6.67, 21.75], [2.933, 11.112, 21.75], [6.449, 6.67, 21.75], [6.262, 11.112, 21.75], [1.735, 0.008, 21.75], [5.064, 0.008, 21.75], [4.878, 4.45, 21.75], [4.691, 8.891, 21.75], [1.549, 4.45, 21.75], [8.02, 8.891, 21.75], [0.071, 0.008, 24.075], [3.4, 0.008, 24.075], [3.213, 4.45, 24.075], [3.026, 8.891, 24.075], [6.542, 4.45, 24.075], [6.356, 8.891, 24.075], [1.642, 2.229, 24.075], [4.971, 2.229, 24.075], [4.784, 6.67, 24.075], [4.598, 11.112, 24.075], [1.455, 6.67, 24.075], [7.927, 11.112, 24.075]]}, "structure_relaxed_by_DFT": {"cell_angstrom": [[6.658, 0.0, 0.0], [2.769, 13.324, 0.0], [0.0, 0.0, 29.575]], "elements": ["Pt", "Pt", "Si", "Si", "Pt", "Pt", "Si", "Si", "Si", "Si", "Pt", "Pt", "Si", "Si", "Pt", "Pt", "Pt", "Pt", "Si", "Si", "Pt", "Pt", "Si", "Si", "Si", "Si", "Pt", "Pt", "Si", "Si", "Pt", "Pt", "Pt", "Pt", "Si", "Si", "Pt", "Pt", "Si", "Si", "Si", "Si", "Pt", "Pt", "Si", "Si", "Pt", "Pt", "Pt", "Pt", "Si", "Si", "Pt", "Pt", "Si", "Si", "Si", "Si", "Pt", "Pt", "Si", "Si", "Pt", "Pt", "Mg", "Mg", "Mg", "Mg", "Mg", "Mg", "Ag", "Ag", "Ag", "Ag", "Ag", "Ag", "Mg", "Mg", "Mg", "Mg", "Mg", "Mg", "Ag", "Ag", "Ag", "Ag", "Ag", "Ag", "Mg", "Mg", "Mg", "Mg", "Mg", "Mg", "Ag", "Ag", "Ag", "Ag", "Ag", "Ag", "Mg", "Mg", "Mg", "Mg", "Mg", "Mg", "Ag", "Ag", "Ag", "Ag", "Ag", "Ag"], "positions_angstrom": [[6.367, 6.49, 5.5], [4.423, 13.152, 5.5], [4.056, 5.944, 5.728], [8.77, 12.606, 5.728], [4.206, 0.935, 6.179], [2.261, 7.597, 6.179], [5.86, 2.681, 6.113], [3.916, 9.343, 6.113], [1.598, 2.088, 5.836], [6.312, 8.749, 5.836], [3.238, 3.707, 6.345], [7.952, 10.369, 6.345], [1.461, 5.281, 6.524], [6.174, 11.943, 6.524], [5.624, 4.694, 7.447], [3.679, 11.356, 7.447], [6.607, 0.835, 7.76], [4.662, 7.497, 7.76], [4.127, 0.504, 8.471], [2.183, 7.166, 8.471], [2.303, 2.1, 8.751], [7.017, 8.762, 8.751], [3.786, 3.994, 8.802], [8.5, 10.656, 8.802], [6.461, 2.941, 8.902], [4.517, 9.603, 8.902], [1.311, 4.856, 9.015], [6.024, 11.518, 9.015], [6.176, 6.468, 9.291], [4.232, 13.13, 9.291], [3.64, 6.087, 10.049], [8.354, 12.748, 10.049], [4.67, 2.166, 10.392], [2.726, 8.822, 10.385], [2.145, 1.792, 11.148], [6.872, 8.483, 11.147], [7.014, 3.432, 11.399], [5.072, 10.104, 11.403], [1.865, 5.346, 11.54], [6.574, 12.02, 11.551], [4.529, 4.28, 11.58], [2.563, 10.938, 11.553], [6.014, 6.169, 11.69], [4.062, 12.824, 11.657], [6.124, 1.093, 11.997], [4.203, 7.793, 11.994], [3.59, 0.764, 12.777], [1.684, 7.438, 12.768], [2.734, 3.55, 12.972], [7.443, 10.235, 12.991], [6.836, 3.046, 13.825], [4.909, 9.759, 13.847], [5.124, 4.717, 14.088], [3.184, 11.371, 14.042], [4.857, 12.924, 14.554], [6.631, 6.514, 14.296], [2.644, 5.587, 14.283], [7.264, 12.25, 14.374], [5.974, 0.79, 14.375], [4.057, 7.48, 14.392], [4.241, 2.463, 14.735], [2.287, 9.149, 14.783], [1.878, 1.891, 15.029], [6.55, 8.707, 15.148], [6.625, 2.142, 16.886], [3.093, 2.566, 17.211], [3.0, 6.436, 16.925], [2.9, 11.337, 16.701], [6.444, 6.828, 17.062], [6.226, 10.971, 16.682], [1.92, 0.065, 17.18], [4.887, 0.046, 17.014], [5.015, 4.441, 16.999], [4.467, 8.814, 17.065], [1.032, 4.591, 15.946], [8.276, 8.944, 17.286], [0.053, 0.021, 19.318], [3.452, 0.011, 19.424], [3.232, 4.498, 19.393], [3.118, 8.934, 19.466], [6.695, 4.471, 19.188], [6.318, 8.962, 19.341], [1.64, 2.199, 19.475], [5.02, 2.278, 19.273], [4.809, 6.652, 19.29], [4.58, 11.168, 19.029], [1.478, 6.782, 19.369], [7.951, 11.134, 19.163], [6.658, 2.254, 21.672], [3.329, 2.254, 21.672], [3.142, 6.695, 21.672], [2.956, 11.136, 21.672], [6.472, 6.695, 21.672], [6.285, 11.136, 21.672], [1.758, 0.033, 21.672], [5.087, 0.033, 21.672], [4.9, 4.475, 21.672], [4.714, 8.916, 21.672], [1.571, 4.475, 21.672], [8.043, 8.916, 21.672], [0.093, 0.033, 23.996], [3.422, 0.033, 23.996], [3.236, 4.475, 23.996], [3.049, 8.916, 23.996], [6.565, 4.475, 23.996], [6.378, 8.916, 23.996], [1.664, 2.254, 23.996], [4.994, 2.254, 23.996], [4.807, 6.695, 23.996], [4.62, 11.136, 23.996], [1.478, 6.695, 23.996], [7.949, 11.136, 23.996]]}, "work_of_adhesion_is_capped": "The calculated work to part is larger than the metal's own work of cohesion, so the work of adhesion is the latter. The work to part is the interface's, and a margin of under about 0.1 J/m² doesn't settle which would break first.", "notes_on_the_results": {"warnings": ["The ceramic's top, from which the height is taken, is at its highest Pt, and 0.23 Å above the bare face's. Of the atoms in its outer 1 Å, 4 of 6 Pt have risen by 0.11 to 0.23 Å and 1 of 6 Si has sunk by 0.30 Å. The rest have kept their heights within 0.1 Å.", "By PET-MAD's energies of known phases, these two would react, by 0.07 eV an atom. This is their contact before any new phase has grown."]}, "run_times": ["search of a film's placings with PET-MAD (112 atoms): 113 s on 16 vCPUs (AMD EPYC).", "r²SCAN+rVV10 relaxation of a slab, 5 runs (48 to 112 atoms): 42 to 783 s each on 16 vCPUs (Intel Xeon)."]}